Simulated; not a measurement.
{"formula": "Ca6HfO8", "space_group": "Fm-3m", "property": "point defect", "of": {"defect": "Cl on O's site", "site": ["O", "24e", 0.2202, 0, 0]}, "method": {"name": "HSE06 supercell at one k-point, with the atoms held where r²SCAN left them after a search in PBEsol, and corrected for its size", "program": "VASP 6.6.1, with our DFT code for the band gap and the permittivities, and pydefect 0.10.1 for the correction", "known_error": "Twenty donors' levels were 0.13 eV from measured ones on average, but the eight deeper than 0.1 eV were 0.3 off and the worst 1.2."}, "notes": ["Only the nearest neighbours are listed, so longer bonds may be left out.", "The remaining notes are on the crystal's structure and ground state.", "The gap in r²SCAN is typically 20 to 30% too narrow, by our tests."], "caution": "Some of these results are doubtful; see the notes after them.", "structure": {"cell": {"a": 9.529}, "sites": [["Ca", "24d", 0, 0.25, 0.25], ["Hf", "4a", 0, 0, 0], ["O", "8c", 0.25, 0.25, 0.25], ["O", "24e", 0.2202, 0, 0]], "relaxed_in": "r²SCAN", "starting_structure": "a calculated one from the Materials Project"}, "values": {"host_band_gap_eV": 5.85, "stable_charges": [1, 0], "further_charges_may_be_stable": true, "transition_levels": [{"charges": "+1/0", "above_valence_band_eV": null, "below_conduction_band_eV": null}]}, "ground_state": {"method": "r²SCAN", "program": "our DFT code", "energy_above_hull_meV_per_atom": 12, "magnetic_order": "none"}, "notes_on_the_results": {"notes": ["Charges from +1 to −1 were calculated, in a supercell of 60 atoms whose images lie 9.5 Å apart. There, at one mean-value k-point, away from Γ, VASP relaxed eleven defect structures with PBEsol, and then, with r²SCAN, the best at each charge that the defect held. A relaxation stops, often at its first step in the second functional, once it is predicted to gain under 4 meV more in the first or 8 meV in the second, and that gain is counted. One that runs out of steps may have up to 50 meV left. The size correction (after Kumagai and Oba) uses a static permittivity of 12.4. Of two sites it is on the one that is lowest at a charge of +1, by 1.01 eV in PBEsol. Its other charges were started only there, and on another site its levels may differ.", "VASP then ran HSE06 on two of the defect's structures and on the perfect cell, with the atoms held. Those are the states that were stable in r²SCAN or might become so, and the hybrid hasn't tested any other charge. The valence-band top is the perfect cell's highest level, moved by r²SCAN's step from its k-point to the true top, and the gap of 5.8 eV is HSE06's by our DFT code. These values leave out spin–orbit coupling, which narrows the ground state's gap by 0.04 eV.", "As the Fermi level rises through the gap, the defect's charge goes from +1 to 0. (+1/0) isn't settled: at a charge of 0, the study in r²SCAN, with self-interaction taken out, traps its electron, and the hybrid binds it less than that study does, and by under 0.6 eV if at all, on a structure from that study. It isn't known whether the defect can turn negative.", "Counting from the valence-band top, the study from r²SCAN's energies, in the same gap, has (+1/0) at 5.39 eV. That study's energy at a charge of 0 isn't plain r²SCAN's, whose self-interaction tends to spread a carrier. The trapped electron's energy is taken from its orbital, as calculated in the same structure without that carrier. Not all of that study's levels are settled.", "At a charge of +1, it has 4 Ca at 2.63 Å and 1 Hf at 2.98 Å, where O had 1 Hf at 2.10 Å and 4 Ca at 2.40 Å, and lies 0.7 Å off the site.", "With self-interaction taken out, the study in r²SCAN traps an electron 0.46 eV from the conduction-band bottom, at a charge of 0. Methods can differ by half an eV or more on such a carrier, even on one structure.", "At a charge of −1 the extra electrons spread widely from each of the search's usual starting structures that settled in PBEsol, whose conduction band lies too low. So four distorted starting structures were relaxed again at a k-point where that band lies 0.55 eV higher. None gave a settled structure with those electrons localised in the gap. A DX centre isn't ruled out.", "These further numbers aren't settled. A state at a charge of 0 isn't counted, since a carrier is bound less than in r²SCAN with its self-interaction taken out. If it is counted, then by HSE06's own states, at +1 and 0, (+1/0) lies 0.01 eV inside the conduction band.", "No starting structure put a second electron into the first one's distortion, so a state with two may lie lower than any here, which would deepen its level or add one.", "HSE06 often makes so wide a gap too narrow, by a few tenths of an eV or, in the widest, by over 2 eV, so levels may lie further from one edge or both than is given, and one just inside the true gap may be missed."]}, "run_times": {"this_property": ["Our DFT code, r²SCAN single point (15 atoms, 4×4×4 k-mesh): 7 s on 4 vCPUs (AMD EPYC).", "Our DFT code, HSE06 single point (15 atoms, 3×3×3 k-mesh): 24 s on 16 vCPUs (AMD EPYC).", "Our DFT code, r²SCAN single point with band energies (15 atoms, 5×5×5 k-mesh, bands at 4 k-points): 7 s on 4 vCPUs (AMD EPYC).", "Our DFT code, r²SCAN DFPT Γ-point phonons, permittivity and Born charges with their ground state (15 atoms, 4×4×4 k-mesh, further k-points of its own for the field's response): 23 s on 16 vCPUs (AMD EPYC).", "pydefect, finite-size charge corrections, 15 runs: 2 to 5 s each on 4 vCPUs (AMD EPYC), summing to 39 s.", "Its runs, timed or not, include those on the perfect crystal, and the semilocal search for the defect's structures."]}}